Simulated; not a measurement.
{"formula": "H2Si2O3", "space_group": "R-3", "property": "spin–orbit splittings at the band edges", "method": {"name": "r²SCAN with spin–orbit coupling", "program": "dft", "known_error": "In our tests on 11 semiconductors with no atom heavier than tellurium, r²SCAN's split-off energies were typically 5% under the measured ones (in Carrier and Wei, arXiv:cond-mat/0403409), while its gaps are usually too narrow, and its spin splittings have had only one test against measurement (Sakano et al., arXiv:1205.3005)."}, "notes": ["The bands, and so the gap, were made self-consistent with spin–orbit coupling, with no atom moved.", "The crystal has an inversion, which with time reversal keeps every level twofold, so no band's spins are split.", "Coordinates of k are in the reciprocal axes of the conventional cell.", "The remaining notes are on the crystal's structure and ground state.", "In a crystal of molecules, the gap in r²SCAN+rVV10 was typically 35 to 45% narrower than by G₀W₀ in our tests."], "structure": {"cell": {"a": 8.898, "c": 14.793}, "sites": [["H", "6c", 0, 0, 0.2189], ["H", "18f", 0.0061, 0.1662, 0.0734], ["Si", "6c", 0, 0, 0.3174], ["Si", "18f", 0.0092, 0.5553, 0.2275], ["O", "18f", 0.0081, 0.4135, 0.158], ["O", "18f", 0.0856, 0.8875, 0.6459]], "relaxed_in": "r²SCAN+rVV10", "starting_structure": "a measured one from the Crystallography Open Database"}, "values": {"r²SCAN_gap_without_the_coupling_eV": 6.92, "r²SCAN_gap_with_the_coupling_eV": 6.92, "valence_top_at": "zone-boundary point k = (0, 0, 1.5)", "conduction_bottom_at": "Γ", "valence_spin_splitting_meV": 0, "valence_spin_splitting_coefficient_α_eV_Å": 0, "conduction_spin_splitting_meV": 0, "conduction_spin_splitting_coefficient_α_eV_Å": 0}, "ground_state": {"method": "r²SCAN+rVV10", "program": "dft", "energy_above_hull_meV_per_atom": 35, "magnetic_order": "none"}, "notes_on_the_results": {"notes": ["Without the coupling, neither edge is a threefold level that lies clear of the other bands, so no split-off energy is given.", "The remaining notes are on the crystal's structure and ground state.", "Its volume ends 6% smaller than in the measured structure from which it began. The calculation leaves out thermal and zero-point expansion."]}, "run_times": {"this_property": ["r²SCAN single point (28 atoms, 32 k-points): 7 s on 4 vCPUs (AMD EPYC).", "r²SCAN single point (28 atoms, 162 k-points): 8 s on 16 vCPUs (AMD EPYC).", "r²SCAN single point with band energies, 2 runs (28 atoms, 32 k-points): 6 s (bands at 15 k-points) and 9 s (bands at 52 k-points) on 16 vCPUs (AMD EPYC).", "r²SCAN single point with band energies (28 atoms, 32 k-points, bands at 13 k-points): 11 s on 4 vCPUs (AMD EPYC).", "r²SCAN+SOC single point with band energies (28 atoms, 32 k-points, with a search for the band edges over many further k-points): 11 s on 16 vCPUs (AMD EPYC).", "Together these used 10 vCPU-minutes."]}}